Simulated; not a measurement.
{"material": "Fd-3m LaMg₂(111) on Pnma TiSi(001)", "family": "joints between two conductors", "design": {"substrate": "TiSi", "film": "LaMg2", "fit": 1}, "method": "One abrupt interface between two stoichiometric slabs in vacuum, at 0 K, with the film strained to the substrate. Indices are on the axes of each space group's standard setting. Each crystal was relaxed beforehand in r²SCAN+rVV10 in VASP. The learned potential PET-MAD ranked its faces and endings, and with D3 chose the arrangement, and but for magnetic metals and some other magnets set the film's thinning and inner displacements and each slab's far face, which DFT holds as they are. r²SCAN+rVV10 in our DFT code (PAW, 480 eV, dipole correction) relaxed up to 6 Å on each side of the interface, and the same atoms of each slab alone, for up to three pairs of endings. The values are those of the pair with the highest work of separation less the cost of its two cuts, which is the potential's less what the bare slabs gain in DFT.", "check_against_measurements": {"summary": "The works were compared with published values for 30 pairs. The 6 pairs of solid elements, whose values rest on estimated surface energies, were 0.27 J/m² off (root mean square), but the 24 of a metal on a carbide, nitride or boride, mostly measured as liquid drops and then raised by 28% (the median by which the solid metals' calculated surface energies exceed their liquids' measured surface tensions), were 1.3 J/m² too high on average, and their differences hardly beat predicting none (1.15 against 1.26 J/m²). The work functions of 41 faces, nearly all of elements, were 0.31 eV off, and 0.11 eV too low on average. Works between other compounds, and the distance, are unchecked. About a fifth of the library was added after this comparison: most of its magnets, ordered alloys and semimetals, every crystal of over 24 atoms, and those with Pr, Nd or a noble gas.", "properties": {"work of separation": {"bar": "missed, with an error in a change of 1.18 J/m², against a bar of 0.45 and 1.44 for predicting no change", "least_change_taken_as_resolved": "1.45 J/m²"}, "contact potential": {"bar": "missed, with an error in a change of 0.41 eV, against a bar of 0.30 and 0.82 for predicting no change", "least_change_taken_as_resolved": "0.45 eV"}}}, "warnings": ["Nothing tests how far the two crystals would react in time, or whether this interface could be grown. Other faces, endings or oxygen contents can give very different values."], "substrate": {"formula": "TiSi", "space_group": "Pnma", "lattice_lengths_A": [6.5, 3.627, 4.988], "face": "(001)", "cells_in_the_ending": 1, "outer_planes_before_relaxing": "TiSi, TiSi at 1.2 Å, TiSi at 2.5 Å", "on_the_relaxed_bare_face": "each element's outermost atom lies at a depth of 0.0 Å for Si and 0.1 Å for Ti", "bare_work_function_eV": 3.98}, "film": {"formula": "LaMg2", "space_group": "Fd-3m", "lattice_lengths_A": [8.759, 8.759, 8.759], "face": "(111)", "cells_in_the_ending": 1, "outer_planes_before_relaxing": "La, Mg at 0.6 Å, La at 1.3 Å", "on_the_relaxed_bare_face": "each element's outermost atom lies at a depth of 0.0 Å for La and 0.3 Å for Mg", "note": "The lattice lengths are the unstrained crystal's, and the bare levels the strained film's.", "bare_work_function_eV": 3.15}, "fit": "2 cells of LaMg₂(111) on 3 of TiSi(001), with [10-1] along [100], in 70.7 Å² and 96 atoms; the film is strained by +5.0% and +1.4% in the plane and −2.6% along its normal", "values": {"work_of_separation_J_per_m2": 2.36, "shortest_distance_across_A": 2.69, "contact_potential_eV": -0.83}, "standard_errors": {}, "definitions": {"work_of_separation_J_per_m2": "The energy to part the interface into two relaxed slabs, with the film still strained.", "shortest_distance_across_A": "The shortest distance between an atom of the substrate and one of the film.", "contact_potential_eV": "The film's work function less the substrate's, on the bare faces that join."}, "search": ["the learned potential PET-MAD, with D3's dispersion, relaxed 32 placings of 2 pairs of endings, and has a work of separation of 2.45 J/m² for this one", "TiSi ends, before relaxing and in one cell of its face, in TiSi, TiSi at 1.2 Å, TiSi at 2.5 Å", "LaMg₂ ends, before relaxing and in one cell of its face, in La, Mg at 0.6 Å, La at 1.3 Å"], "other_endings": ["in the same DFT with LaMg₂ ending in Mg₃, La at 1.9 Å, Mg at 2.5 Å, which ranks 0.36 J/m² behind: contact potential −0.25 eV and work of separation 1.99 J/m², with a bare work function of 3.73 eV for LaMg₂ and Mg–Si nearest across (its joined cell's furthest atom, of Mg, moved 0.70 Å)"], "bonding": "shortest distance across 2.69 Å (La–Ti, the film's atom first); contacts within 1.17 times their covalent radii and 0.7 Å of both atoms' shortest: La–Ti 7.1 per nm² at 2.69–3.47 Å, Mg–Si 4.2 per nm² at 2.77–2.88 Å, Mg–Ti 4.2 per nm² at 2.86–3.27 Å, La–Si 11.3 per nm² at 2.90–3.27 Å", "structure": {"cell_A": [[0.0, 6.5, 0.0], [-10.881, 0.0, 0.0], [0.0, 0.0, 38.4]], "symbols": "Ti Si Si Ti Ti Si Si Ti Ti Si Si Ti Ti Si Si Ti Ti Si Si Ti Ti Si Si Ti Ti Si Si Ti Ti Si Si Ti Ti Si Si Ti Ti Si Si Ti Ti Si Si Ti Ti Si Si Ti Ti Si Si Ti Ti Si Si Ti Ti Si Si Ti Mg Mg Mg La Mg La Mg Mg Mg La Mg La Mg Mg Mg La Mg La Mg Mg Mg La Mg La Mg Mg Mg La Mg La Mg Mg Mg La Mg La", "substrate_atoms": 60, "positions_from_the_learned_potential_A": [[-6.35, 1.91, 6.6], [-4.53, 0.22, 6.5], [-4.54, 3.55, 7.43], [-6.35, 5.38, 7.66], [-4.54, 1.16, 8.95], [-6.35, 2.98, 8.99], [-6.35, 6.21, 10.06], [-4.53, 4.4, 10.11], [-6.35, 2.11, 11.4], [-4.53, 0.29, 11.48], [-4.53, 3.54, 12.53], [-6.35, 5.33, 12.59], [-4.53, 1.15, 13.88], [-6.35, 2.95, 13.97], [-6.36, 6.21, 14.98], [-4.53, 4.36, 15.13], [-6.3, 2.1, 16.4], [-4.54, 0.25, 16.42], [-4.54, 3.49, 17.71], [-6.42, 5.25, 17.4], [-2.72, 1.91, 6.6], [-0.91, 0.22, 6.5], [-0.91, 3.55, 7.43], [-2.72, 5.38, 7.66], [-0.91, 1.16, 8.95], [-2.72, 2.98, 8.99], [-2.72, 6.21, 10.06], [-0.91, 4.4, 10.11], [-2.72, 2.11, 11.4], [-0.91, 0.29, 11.48], [-0.91, 3.54, 12.53], [-2.72, 5.34, 12.59], [-0.9, 1.16, 13.88], [-2.72, 2.96, 13.96], [-2.7, 6.22, 14.98], [-0.91, 4.38, 15.12], [-2.78, 2.1, 16.36], [-0.91, 0.33, 16.51], [-0.95, 3.37, 17.59], [-2.67, 5.25, 17.37], [-9.98, 1.91, 6.6], [-8.16, 0.22, 6.5], [-8.16, 3.55, 7.43], [-9.98, 5.38, 7.66], [-8.16, 1.16, 8.95], [-9.98, 2.98, 8.99], [-9.97, 6.21, 10.06], [-8.16, 4.4, 10.11], [-9.97, 2.11, 11.4], [-8.16, 0.29, 11.48], [-8.16, 3.54, 12.53], [-9.97, 5.34, 12.6], [-8.16, 1.15, 13.87], [-9.97, 2.96, 13.97], [-9.98, 6.23, 14.98], [-8.16, 4.38, 15.12], [-9.97, 2.11, 16.38], [-8.15, 0.32, 16.43], [-8.12, 3.37, 17.62], [-9.94, 5.23, 17.35], [-1.86, 2.19, 31.89], [-1.85, 5.45, 31.88], [-4.56, 3.82, 31.9], [-4.57, 0.57, 30.19], [-0.93, 0.57, 29.52], [-2.73, 3.82, 28.97], [-0.02, 5.45, 27.1], [-0.03, 2.2, 27.1], [-2.75, 0.57, 27.1], [-2.77, 3.82, 25.32], [-4.56, 0.58, 24.64], [-0.92, 0.56, 23.95], [-3.63, 5.44, 22.25], [-3.64, 2.22, 22.22], [-1.01, 3.8, 22.36], [-0.95, 0.8, 19.6], [-2.72, 3.79, 19.78], [-4.46, 0.65, 19.32], [-7.3, 5.44, 31.89], [-7.29, 2.2, 31.88], [-10.0, 0.57, 31.9], [-10.02, 3.82, 30.19], [-6.37, 3.82, 29.52], [-8.17, 0.57, 28.97], [-5.46, 2.2, 27.1], [-5.47, 5.45, 27.1], [-8.19, 3.82, 27.1], [-8.21, 0.57, 25.32], [-10.0, 3.83, 24.64], [-6.37, 3.82, 23.95], [-9.08, 2.1, 22.16], [-9.02, 5.56, 22.41], [-6.41, 0.56, 22.14], [-6.34, 3.75, 20.23], [-8.21, 0.8, 19.11], [-10.03, 4.09, 19.74]], "relaxed_positions_A": [[-6.35, 1.91, 6.6], [-4.53, 0.22, 6.5], [-4.54, 3.55, 7.43], [-6.35, 5.38, 7.66], [-4.54, 1.16, 8.95], [-6.35, 2.98, 8.99], [-6.35, 6.21, 10.06], [-4.53, 4.4, 10.11], [-6.35, 2.11, 11.4], [-4.53, 0.29, 11.48], [-4.53, 3.54, 12.53], [-6.35, 5.34, 12.59], [-4.54, 1.15, 13.89], [-6.35, 2.96, 13.98], [-6.35, 6.21, 14.99], [-4.53, 4.37, 15.13], [-6.31, 2.11, 16.39], [-4.54, 0.25, 16.46], [-4.55, 3.48, 17.71], [-6.41, 5.24, 17.42], [-2.72, 1.91, 6.6], [-0.91, 0.22, 6.5], [-0.91, 3.55, 7.43], [-2.72, 5.38, 7.66], [-0.91, 1.16, 8.95], [-2.72, 2.98, 8.99], [-2.72, 6.21, 10.06], [-0.91, 4.4, 10.11], [-2.72, 2.11, 11.4], [-0.91, 0.29, 11.48], [-0.91, 3.54, 12.53], [-2.72, 5.35, 12.6], [-0.9, 1.16, 13.9], [-2.72, 2.96, 13.97], [-2.71, 6.22, 15.0], [-0.91, 4.37, 15.14], [-2.77, 2.12, 16.37], [-0.91, 0.31, 16.55], [-0.94, 3.37, 17.64], [-2.69, 5.24, 17.4], [-9.98, 1.91, 6.6], [-8.16, 0.22, 6.5], [-8.16, 3.55, 7.43], [-9.98, 5.38, 7.66], [-8.16, 1.16, 8.95], [-9.98, 2.98, 8.99], [-9.97, 6.21, 10.06], [-8.16, 4.4, 10.11], [-9.97, 2.11, 11.4], [-8.16, 0.29, 11.48], [-8.16, 3.54, 12.53], [-9.98, 5.35, 12.6], [-8.17, 1.15, 13.89], [-9.97, 2.97, 13.98], [-9.98, 6.22, 15.0], [-8.16, 4.38, 15.14], [-9.98, 2.12, 16.37], [-8.17, 0.31, 16.47], [-8.13, 3.37, 17.65], [-9.95, 5.22, 17.4], [-1.82, 2.16, 32.08], [-1.81, 5.42, 32.08], [-4.53, 3.79, 32.09], [-4.54, 0.54, 30.39], [-0.9, 0.54, 29.71], [-2.69, 3.79, 29.16], [0.01, 5.42, 27.29], [0.01, 2.17, 27.29], [-2.71, 0.54, 27.29], [-2.73, 3.79, 25.51], [-4.53, 0.55, 24.83], [-0.9, 0.52, 24.1], [-3.6, 5.44, 22.35], [-3.6, 2.2, 22.36], [-0.98, 3.78, 22.51], [-0.96, 0.76, 19.63], [-2.74, 3.78, 19.86], [-4.48, 0.72, 19.38], [-7.26, 5.41, 32.08], [-7.25, 2.17, 32.08], [-9.97, 0.54, 32.09], [-9.98, 3.79, 30.39], [-6.34, 3.79, 29.71], [-8.13, 0.54, 29.16], [-5.43, 2.17, 27.29], [-5.43, 5.42, 27.29], [-8.15, 3.79, 27.29], [-8.17, 0.54, 25.51], [-9.97, 3.8, 24.83], [-6.33, 3.76, 24.08], [-9.08, 2.1, 22.31], [-9.01, 5.51, 22.53], [-6.38, 0.53, 22.27], [-6.28, 3.74, 20.24], [-8.19, 0.81, 19.19], [-10.04, 4.06, 19.82]], "largest_force_eV_per_A": 0.03}, "run_times": ["structure search with the learned potential PET-MAD and D3 (96 atoms): 167 s on 16 vCPUs (AMD EPYC).", "r²SCAN+rVV10 relaxation of a slab in our DFT code, 5 runs (36 to 96 atoms): 48 to 613 s each on 16 vCPUs (Intel Xeon).", "r²SCAN+rVV10 single point of a slab in our DFT code, 5 runs (36 to 96 atoms): 48 to 423 s each on 16 vCPUs (AMD EPYC, Intel Xeon)."]}